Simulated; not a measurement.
{"formula": "Ba2TiTaS6", "space_group": "R-3m", "property": "orbital make-up of the electronic states", "method": {"name": "r²SCAN, with Löwdin's projections of the states", "program": "our DFT code", "known_error": "In our tests on 61 crystals, our DFT code and VASP agreed within 0.05 eV on a centre and 1 point on a share nine times in ten, but another choice of orbitals often changes a share by 10 to 60% of itself, and typically moves a centre by 0.1 eV, or by 0.3 for an early metal's d and 0.7 for a metal's p."}, "notes": ["Our DFT code projects the states on free atoms' orbitals, made orthogonal by Löwdin's method, and our own script averages over energy, so counts and shares are approximate.", "A shell's centre is the mean energy of the middle 80% of its filled states, over all its element's atoms, and its marks are the means around their 10% and 90% points. Its count includes its share of the bonds, so a formally empty shell has one too.", "Energies are from the valence-band top, and states are counted down to −17 eV. A shell may have gaps between its marks, so its centre is a mean and needn't be a level. Weight in a distant band can pull a mark far out, and the centre too.", "The shares of the highest filled and the lowest empty state are means over any states that are degenerate with them. Those within 0.3 eV can differ, since a flatter band nearby can outweigh that state.", "The rest of the states lies in shells that aren't named, such as most elements' outer s, or in no orbital, as between the atoms. Most metals' empty p shells aren't projected on, so their neighbours' counts and shares take in part of that weight.", "The empty d shell of Ba is projected on for the shares, and not for the counts.", "The d shell of Ba is wide enough to take in part of the neighbours' states, so its weight in the filled states can be too high.", "These states are calculated without spin–orbit coupling, which would split Ba 5p and Ta 5d."], "caution": "The crystal's structure or ground state is in some doubt; see the notes after the results.", "structure": {"cell": {"a": 6.875, "c": 34.108}, "sites": [["Ba", "6c", 0, 0, 0.1224], ["Ba", "6c", 0, 0, 0.2941], ["Ti", "6c", 0, 0, 0.4188], ["Ta", "3a", 0, 0, 0], ["Ta", "3b", 0, 0, 0.5], ["S", "18h", 0.1661, 0.8339, 0.2092], ["S", "18h", 0.1668, 0.8332, 0.6257]], "relaxed_in": "r²SCAN", "starting_structure": "a calculated one from the Alexandria database"}, "values": {"filled_shells": {"Ba 5p": {"electrons_per_atom": 6.0, "centre_eV": -13.32, "lower_mark_eV": -14.0, "upper_mark_eV": -12.5}, "Ti 3d": {"electrons_per_atom": 2.7, "centre_eV": -3.25, "lower_mark_eV": null, "upper_mark_eV": -0.5}, "Ta 5d": {"electrons_per_atom": 3.7, "centre_eV": null, "lower_mark_eV": null, "upper_mark_eV": -1.5}, "S 3p": {"electrons_per_atom": 4.9, "centre_eV": -3.11, "lower_mark_eV": -5.0, "upper_mark_eV": -1.3}}, "shares_within_0.3_eV_of_the_valence_band_top_percent": {"Ti 3d": 38, "S 3p": 33, "Ta 5d": 24, "Ba 5d": 2, "the rest": 3}, "shares_within_0.3_eV_of_the_conduction_band_bottom_percent": {"Ti 3d": 42, "Ta 5d": 31, "S 3p": 17, "Ba 5d": 5, "the rest": 5}, "shares_of_the_highest_filled_state_percent": {"Ti 3d": 40, "S 3p": 33, "Ta 5d": 23, "Ba 5d": 1, "the rest": 4}, "shares_of_the_lowest_empty_state_percent": {"Ti 3d": 42, "Ta 5d": 29, "S 3p": 16, "Ba 5d": 7, "the rest": 6}}, "ground_state": {"method": "r²SCAN", "program": "our DFT code", "energy_above_hull_meV_per_atom": 30, "magnetic_order": "none"}, "notes_on_the_results": {"notes": ["Part of Ta 5d lies far down, among the s bands, which pull its lower mark down to −10.9 eV, and can pull its centre too, which comes out at −4.49 eV, so neither is given as a value.", "Part of Ti 3d lies far down, among the s bands, which pull its lower mark down to −7.9 eV, so that isn't given as a value.", "The highest energy at which Ba 5p holds most of the states is −13.12 eV, with no empty range between that and the next filled states.", "The remaining notes are on the crystal's structure and ground state.", "The crystal lies 30 meV per atom above another structure of this formula, one from our own calculations in space group P-3m1.", "In r²SCAN, a gap as narrow as this crystal's is often half the real one, or less."]}, "run_times": {"this_property": ["Our DFT code, r²SCAN single point with density of states, 2 runs (20 atoms, 5×5×5 k-mesh, 10×10×10 k-mesh for the density of states): 44 to 47 s each on 16 vCPUs (AMD EPYC).", "Of these, the runs added for the analysis of the shells (methods run: r²SCAN) used 12 vCPU-minutes.", "Of these, the runs added for the analysis of the band edges (methods run: r²SCAN) used 13 vCPU-minutes.", "A calculation may also rest on runs that weren't added for it."]}}